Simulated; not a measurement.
{"formula": "ZnCr2Se4", "space_group": "Fd-3m", "property": "the gap in a hybrid made for molecules, with unscreened exchange at long range", "method": {"name": "a long-range corrected hybrid, starting from the crystal as relaxed in r²SCAN", "program": "dft", "settings": {"hybrid": "CAM-B3LYP"}, "run_in": "CAM-B3LYP", "as_run": ["The DFT code calculated the crystal as relaxed in r²SCAN, with no atom moved and in its magnetic order, in CAM-B3LYP, which has 19% exact exchange at short range and 65% at long range, with parameters fitted to molecules."], "in_general": "CAM-B3LYP (Yanai et al., 2004) and LC-ωPBE (Vydrov and Scuseria, 2006) lack a crystal's screening. Spin–orbit coupling and zero-point motion are left out. Allowing for those, in our tests CAM-B3LYP's gaps were 1 to 3 eV too wide in semiconductors and main-group oxides, and LC-ωPBE's 4 to 5, reaching 5 and 7 with partly filled d shells. CAM-B3LYP was within about 1 eV in alkali halides and alkaline-earth fluorides. The DFT code gives the levels and the moments. Our own scripts find the band edges, taking levels between the k-mesh's points from a like hybrid of shorter range."}, "notes": ["The DFT code calculated the crystal as relaxed in r²SCAN, with no atom moved and in its magnetic order, in CAM-B3LYP, which has 19% exact exchange at short range and 65% at long range, with parameters fitted to molecules."], "values": {"band_gap_by_CAM-B3LYP_in_eV": 3.67}, "structure": {"origin_choice": 2, "cell": {"a": 10.536}, "sites": [["Zn", "8a", 0.125, 0.125, 0.125], ["Cr", "16d", 0.5, 0.5, 0.5], ["Se", "32e", 0.2594, 0.2594, 0.2594]], "relaxed_in": "r²SCAN", "starting_structure": "a calculated one from the Materials Project"}, "notes_on_the_results": {"notes": ["Band gap (CAM-B3LYP): 3.67 eV, from the top of the valence bands at Γ in the majority spin to the bottom of the conduction bands at Γ in the other. The least direct gap within one spin is 3.87 eV, at Γ. r²SCAN's own gap is 0.68 eV, and its least direct gap within one spin is 0.77 eV.", "Moments in CAM-B3LYP: Cr 2.97 (2.92 before) μB, with a net moment of 6.00 μB per formula unit."]}, "run_times": {"this_calculation": ["CAM-B3LYP single point (14 atoms, 3×3×3 k-mesh, spin-polarised): 92 s on 16 vCPUs (Intel Xeon).", "The DFT code, double-range-separated hybrid single point with band energies (14 atoms, 3×3×3 k-mesh, bands at 5 k-points, spin-polarised): 5.0 min on 16 vCPUs (Intel Xeon).", "Together these used 1.8 vCPU-hours."]}}